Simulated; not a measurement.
{"formula": "BiSe2", "space_group": "C2/m", "property": "one free layer's structure and bands, and the energy to peel it off the crystal", "method": {"name": "r²SCAN+rVV10, with HSE06 for the gap that is marked so", "program": "dft", "known_error": "In our tests its exfoliation energies lay within the wide scatter of measurements for three crystals and 35% under the one measurement for a fourth, the gaps of 11 monolayers were on average a fifth narrower than tunnelling spectra give on a substrate (which itself narrows them), and the ionisation energies of three dichalcogenides were within 0.15 eV of the usual values on a substrate, so that with the narrow gaps their affinities came out 0.4 to 0.6 eV too large, while wide-gap BN's ionisation energy was 1.5 eV too small. Those tests were all without HSE06."}, "notes": ["Energies are for each Å² that the layer has in the crystal.", "Here k is in the reciprocal vectors of the layer's cell.", "The layer's other figures leave out spin–orbit coupling.", "The shortest contact between the crystal's layers is Se–Se.", "The layer was relaxed with about 14 Å of vacuum between its images, keeping its symmetry, and wasn't tested for distortions or unstable vibrations. Its cell is converged to about 0.3% by its stress, with any steps made between relaxations in fixed cells.", "The space group and the ground state are the bulk crystal's, as are the sizes of the errors in the later notes, though their warnings about the method hold for the layer too.", "The remaining notes are on the crystal's structure and ground state.", "The ground state's two gaps alone don't show whether spin–orbit coupling has inverted the bands.", "Without spin–orbit coupling, the gap in r²SCAN+rVV10 of a compound of Pb, Bi or Po can be far wider than the real one, as it is in PbTe and Bi₂Te₃.", "With spin–orbit coupling a gap in r²SCAN+rVV10 is usually too narrow, unless the bands are inverted, so it needn't be nearer the real one than the gap without."], "caution": "Some of these results are doubtful; see the notes after them.", "values": {"exfoliation_energy_meV_per_Å2": 21.2, "exfoliation_energy_meV_per_atom": 120, "exfoliation_energy_without_relaxing_the_layer_meV_per_Å2": 25.4, "layer_band_gap_eV": 1.47, "layer_gap_is_direct": false, "layer_least_direct_gap_eV": 1.64, "layer_valence_top_at": "Γ", "layer_conduction_bottom_at": "k = (0, 0.5)", "layer_band_gap_hse06_eV": 1.8, "layer_band_gap_with_spin_orbit_eV": 1.06, "layer_ionisation_energy_eV": 5.62, "layer_electron_affinity_eV": 4.15, "layer_magnetic_order": "none", "layer_thickness_between_outermost_nuclei_Å": 3.35, "layer_strain_when_freed_percent": {"least": -6.6, "greatest": 2.1}, "layer_spacing_in_the_crystal_Å": 5.17, "shortest_contact_between_layers_Å": 3.28}, "structure": {"free_layer": {"layer_group_in_its_standard_setting": "c2/m11", "cell": {"a": 4.191, "b": 8.04, "gamma": 105.11}, "columns": ["element", "x", "y", "height_Å"], "atoms": [["Bi", 0.1442, 0.2883, -0.421], ["Bi", 0.8558, 0.7117, 0.421], ["Se", 0.7486, 0.4972, -1.675], ["Se", 0.4566, 0.9131, -0.982], ["Se", 0.5434, 0.0869, 0.982], ["Se", 0.2514, 0.5028, 1.675]], "relaxed_in": "r²SCAN+rVV10"}, "bulk_crystal": {"cell": {"a": 11.213, "b": 4.103, "c": 8.035, "beta": 107.4}, "sites": [["Bi", "4i", 0.1013, 0, 0.3275], ["Se", "4i", 0.351, 0, 0.3911], ["Se", "4i", 0.3903, 0, 0.9299]], "relaxed_in": "r²SCAN+rVV10", "starting_structure": "a calculated one from the Alexandria database"}}, "ground_state": {"method": "r²SCAN+rVV10", "program": "dft", "energy_above_hull_meV_per_atom": 37, "magnetic_order": "none"}, "notes_on_the_results": {"notes": ["Where the edges lie is less sure than the gap, since other valleys may come close.", "In HSE06, by the DFT code, at the same positions and without spin–orbit coupling, the layer's gap is 1.80 eV, indirect by 0.21 eV. The crystal's gap in HSE06 is 1.03 eV.", "In the DFT code's r²SCAN+rVV10, the layer's gap is 1.06 eV with spin–orbit coupling and 1.47 eV without.", "The remaining notes are on the crystal's structure and ground state.", "The crystal's relaxation moved far from the starting structure.", "The crystal's relaxation began in space group P-1 with 6 atoms in the primitive cell, and ended within 0.03 Å of the higher symmetry of space group C2/m.", "Another structure of this formula, one from the Materials Project in space group C2/m too but with its atoms arranged differently, lies 22 meV per atom below the crystal."]}, "run_times": {"this_property": ["r²SCAN+rVV10 single point, 20 runs (6 atoms, 224 k-points): 4 to 13 s each on 16 vCPUs, summing to 2.4 min.", "r²SCAN+rVV10 single point, 3 runs (6 atoms, cell with vacuum): from 9 s (15 k-points) to 15 s (32 k-points) on 4 vCPUs (AMD EPYC), summing to 34 s.", "r²SCAN+rVV10 relaxation in a fixed cell, 8 runs (6 atoms, 32 k-points, cell with vacuum): from 6 s (6 steps) to 13 s (8 steps) on 16 vCPUs, summing to 74 s.", "r²SCAN+rVV10 single point with band energies, 2 runs (6 atoms, 18 k-points, bands at 64 k-points, cell with vacuum): 7 to 11 s each on 16 vCPUs.", "r²SCAN+rVV10 single point with band energies, 2 runs (6 atoms, 18 k-points, bands at 28 k-points, cell with vacuum): 17 to 19 s each on 4 vCPUs (AMD EPYC).", "HSE06 single point with band energies (6 atoms, 24 k-points, bands at 3 k-points, cell with vacuum): 12 s on 32 vCPUs (AMD EPYC).", "HSE06 single point with band energies (6 atoms, 105 k-points, bands at 8 k-points): 23 s on 16 vCPUs (AMD EPYC).", "r²SCAN+rVV10+SOC single point with band energies, 2 runs (6 atoms, 15 k-points, cell with vacuum): 8 s (with a search for the band edges over many further k-points) and 9 s (bands at 11 k-points) on 16 vCPUs.", "Together these used 85 vCPU-minutes."]}}